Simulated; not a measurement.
{"material": "amorphous SiO₂/largely crystalline HfO₂ with an oxide layer of Te, at 10.9×10¹⁴ cations/cm²", "family": "thinner and thicker dipole layers between amorphous silica and largely crystalline hafnia", "design": {"dopant": "Te", "codopant": null, "share": 50, "cations": 12}, "added_cations_1e14_per_cm2": {"Te": 10.88}, "method": "Learned potentials made this structure. NEP89 quenched the two films, and PET-MAD relaxed them, and then, with every mass set to 25 u, melted the middle of the stack at 5000 K, held it at 3200 K for 4.5 ps, cooled it to 1400 K in 9 ps and then to 100 K, and relaxed it. r²SCAN at 500 eV (PAW, Γ point, dipole correction) then relaxed it for up to 12 steps, towards 0.12 eV/Å. Atoms tagged 0 stayed where the potentials put them, and those tagged 2 moved as one body. The undoped stacks' and crystalline oxides' values were calculated beforehand in the DFT code, with the same PAW files. A threshold shift is the vacuum step of a blank, which is the same stack with a layer of HfO₂, less this stack's. The blank's layer has as many cations as this one. What HSE06 adds to the blank is taken from a blank with eight. No cell was tested for whether bonds still join the silica to the hafnia.", "check_against_measurements": "At this dose the method failed its check. With La, Al and Y, mean shifts from the blank were 0.37 V off, where predicting no shift gives 0.29, though the three came out in the measured order. From the stack with no layer, which wasn't the check's zero, they were 0.20 V off. The measured values were interpolated or scaled from other doses, and the other elements and quantities are unchecked at this one. No measured shift was compared for Te.", "limits": "There is no silicon channel, gate metal or fixed charge, and the layer was put at the interface by hand. The potentials have no explicit long-range electrostatics. PET-MAD's energies favour large dipoles more than r²SCAN's do, so it probably exaggerates differences between layers. The slab's free faces can set its gap. The melt's height is fixed by an assumed volume for each oxide, which the added thickness mostly repeats.", "note": "This is one small glass. Its step scatters from glass to glass by 0.6 to 1.2 V, depending on the layer, so only the mean of many is a prediction. A state's shares are as the DFT code divides it among the atoms, and another division would give other shares.", "zero_of_the_shifts": "The blank only adds HfO₂ to HfO₂, which should shift nothing, yet its vacuum step lies 0.41 ± 0.05 V from that of the stack with no layer, for an unknown cause. So the zero of these shifts is unsure by about that much, and those from the blank were mostly more negative than the measured ones.", "threshold_shift_of_all_cells_V": {"mean": -0.941, "standard_error": 0.08, "cells": 128, "mean_from_the_stack_with_no_layer": -0.531}, "r2SCAN": {"vacuum_step_hafnia_less_silica_eV": -0.89, "slab_gap_eV": 2.763, "highest_filled_state_shares": {"Si": 0.0, "O": 0.94, "Hf": 0.06, "Te": 0.0}, "lowest_empty_state_shares": {"Si": 0.0, "O": 0.44, "Hf": 0.01, "Te": 0.55}, "threshold_shift_V": 0.248, "largest_force_left_eV_per_angstrom": 0.09, "dopants": {"Te": {"effective_coordination_number": 3.11, "oxygen_bond_angstrom": 1.906, "share_of_its_oxygens_on_Si": 0.16, "share_of_its_oxygens_on_Hf": 0.45}}, "Si_O_Si_bridges": 46, "oxygens_on_one_Si": 5, "O_O_bonds": 0}, "structure_from_the_learned_potentials": {"cell_angstrom": [10.5, 10.5, 32.0], "elements": "Si Si O O Si O Si O Si Si O O O O O O Si O O Si O O Si O O O O O Si O O O O Si O O Si Si O O Si O Si Si O O Si Si O O O O O O Si O O O O O O O Si O O Si O Si Si O O Si O O O O O O Hf O Hf O O O Hf O O O O O O O Hf O O Hf O O O Hf O Hf Hf Hf Hf O Hf O Hf Hf O Hf O O O O O Hf O O Hf Hf O O Hf Hf O O O O O O O O O Hf Hf O O O Hf O Hf Hf O Te Te O Te O Te O O O O O Te O O O O O O O O Te Te O Te Te O O Te O O O Te O O Te", "tags": "010100001110000111011110010011111110011000011100010101100011100111101110222111122111211111221222111121221221211221212112212121111211122211211112111111111111111111111111111111111111", "positions_angstrom": [[4.026, 0.804, 6.106], [8.027, 4.154, 10.989], [7.85, 9.579, 5.26], [7.116, 7.198, 9.986], [6.425, 9.243, 6.018], [7.815, 1.216, 8.474], [9.622, 6.257, 5.935], [5.628, 2.714, 8.753], [2.579, 8.943, 13.891], [2.78, 2.552, 10.65], [2.828, 5.475, 13.925], [0.784, 2.546, 5.415], [5.471, 4.987, 5.466], [0.204, 5.222, 5.235], [9.85, 6.064, 7.554], [2.087, 9.99, 12.782], [6.683, 1.798, 9.554], [3.404, 6.349, 11.296], [6.724, 6.075, 7.527], [6.889, 5.875, 9.089], [0.033, 4.216, 9.59], [3.592, 3.866, 10.216], [0.359, 4.072, 11.16], [9.876, 7.841, 5.588], [8.093, 5.905, 5.426], [5.452, 10.378, 12.624], [2.8, 4.302, 5.354], [1.184, 4.244, 7.428], [7.606, 7.046, 11.534], [3.553, 9.643, 10.864], [1.525, 6.27, 9.203], [2.344, 1.975, 9.225], [6.839, 9.556, 14.65], [4.688, 4.021, 9.041], [5.532, 5.234, 9.656], [3.598, 0.368, 7.639], [8.024, 10.09, 8.383], [1.886, 6.54, 10.78], [9.99, 3.226, 16.584], [4.524, 2.376, 5.95], [1.084, 0.961, 5.718], [5.212, 10.276, 5.634], [9.383, 9.387, 5.83], [9.16, 9.412, 11.286], [9.401, 3.741, 11.778], [3.772, 1.635, 11.54], [1.238, 4.073, 5.816], [2.177, 0.593, 8.428], [4.113, 4.438, 7.607], [3.903, 8.081, 13.459], [6.049, 7.687, 5.619], [0.939, 5.502, 11.649], [2.629, 0.649, 5.238], [8.402, 9.601, 9.862], [6.746, 9.487, 13.005], [6.734, 9.429, 7.62], [9.28, 9.691, 7.435], [1.032, 0.646, 7.306], [7.243, 2.735, 10.799], [1.445, 2.918, 11.493], [1.457, 8.002, 11.195], [10.432, 10.447, 5.137], [4.257, 4.004, 6.05], [8.118, 10.084, 12.389], [8.063, 4.807, 9.487], [1.767, 9.596, 11.102], [0.095, 10.067, 11.395], [0.467, 5.274, 8.448], [4.619, 0.252, 11.255], [1.424, 5.791, 16.269], [1.634, 10.025, 9.49], [6.55, 6.152, 5.933], [5.433, 9.782, 26.051], [7.899, 8.363, 24.709], [2.884, 9.906, 26.164], [5.24, 6.212, 15.023], [8.18, 5.923, 14.918], [0.091, 1.144, 24.158], [2.178, 3.048, 20.758], [10.406, 9.934, 26.208], [9.735, 1.359, 25.855], [1.146, 2.773, 22.497], [0.191, 8.32, 24.217], [10.037, 7.554, 17.11], [9.502, 4.697, 25.722], [0.967, 6.464, 22.552], [6.249, 1.132, 20.173], [9.025, 6.498, 23.106], [3.701, 2.99, 22.345], [0.231, 4.621, 24.168], [2.995, 6.563, 26.092], [7.923, 4.511, 24.538], [4.95, 1.382, 21.959], [0.498, 3.022, 26.001], [8.368, 6.389, 26.182], [6.655, 9.967, 24.482], [8.803, 1.212, 20.491], [3.313, 7.947, 20.083], [5.323, 5.058, 23.995], [2.083, 6.356, 20.849], [5.463, 1.307, 24.246], [4.904, 8.254, 21.8], [4.138, 8.246, 25.603], [1.828, 3.018, 24.476], [7.643, 9.962, 20.723], [2.651, 8.272, 24.189], [1.54, 9.969, 24.558], [8.297, 7.99, 21.181], [4.19, 1.059, 25.855], [10.247, 1.199, 22.058], [0.916, 8.201, 20.814], [9.56, 8.038, 25.76], [0.308, 6.449, 26.064], [3.701, 6.569, 22.142], [2.728, 4.811, 24.248], [3.813, 9.883, 18.703], [5.716, 1.75, 26.863], [4.865, 4.749, 21.917], [1.47, 7.943, 14.488], [8.586, 2.969, 26.564], [6.864, 6.338, 24.665], [9.918, 4.831, 22.305], [7.974, 0.879, 25.134], [8.213, 4.954, 21.076], [4.258, 4.946, 25.757], [4.882, 1.073, 18.566], [6.198, 3.046, 22.03], [5.385, 8.235, 23.875], [0.942, 1.152, 15.485], [3.414, 3.023, 25.926], [3.735, 1.772, 20.095], [9.552, 6.547, 19.56], [5.986, 4.437, 19.857], [5.486, 6.775, 26.039], [2.668, 1.154, 24.334], [1.621, 6.473, 24.494], [7.707, 2.938, 20.666], [6.394, 10.262, 22.447], [5.946, 4.302, 26.543], [1.697, 6.424, 18.772], [2.068, 9.85, 20.588], [3.814, 10.049, 21.722], [10.024, 8.131, 22.271], [6.775, 2.816, 25.624], [6.193, 6.45, 21.735], [2.865, 1.302, 15.175], [10.052, 9.406, 17.654], [3.097, 9.902, 15.169], [7.524, 6.546, 20.187], [4.984, 6.992, 18.134], [10.131, 2.491, 14.84], [9.048, 7.785, 11.629], [1.193, 10.069, 22.472], [0.907, 3.722, 14.298], [6.769, 5.148, 17.222], [8.709, 9.448, 18.943], [6.859, 6.67, 15.913], [1.163, 9.566, 18.604], [6.133, 0.015, 17.211], [3.454, 1.556, 16.886], [5.819, 0.568, 10.181], [8.559, 0.912, 15.998], [9.055, 2.937, 22.239], [7.493, 5.445, 11.893], [8.923, 3.413, 18.993], [5.176, 4.556, 18.12], [3.456, 8.053, 18.131], [3.376, 4.722, 20.435], [0.04, 5.882, 18.038], [6.764, 0.756, 15.632], [6.606, 7.91, 12.533], [1.067, 1.166, 20.467], [1.018, 5.988, 14.487], [5.722, 2.756, 17.778], [6.072, 8.729, 20.285], [1.284, 3.186, 18.709], [4.34, 6.272, 13.06], [9.089, 9.981, 22.294], [0.805, 4.685, 20.82], [10.225, 2.254, 18.316]]}, "structure_after_r2SCAN": {"cell_angstrom": [10.5, 10.5, 32.0], "elements": "Si Si O O Si O Si O Si Si O O O O O O Si O O Si O O Si O O O O O Si O O O O Si O O Si Si O O Si O Si Si O O Si Si O O O O O O Si O O O O O O O Si O O Si O Si Si O O Si O O O O O O Hf O Hf O O O Hf O O O O O O O Hf O O Hf O O O Hf O Hf Hf Hf Hf O Hf O Hf Hf O Hf O O O O O Hf O O Hf Hf O O Hf Hf O O O O O O O O O Hf Hf O O O Hf O Hf Hf O Te Te O Te O Te O O O O O Te O O O O O O O O Te Te O Te Te O O Te O O O Te O O Te", "tags": "010100001110000111011110010011111110011000011100010101100011100111101110222111122111211111221222111121221221211221212112212121111211122211211112111111111111111111111111111111111111", "positions_angstrom": [[4.026, 0.804, 6.106], [8.024, 4.157, 10.988], [7.85, 9.579, 5.26], [7.085, 7.203, 9.995], [6.425, 9.243, 6.018], [7.815, 1.216, 8.474], [9.622, 6.257, 5.935], [5.628, 2.714, 8.753], [2.479, 8.801, 13.878], [2.784, 2.537, 10.651], [2.765, 5.339, 13.865], [0.784, 2.546, 5.415], [5.471, 4.987, 5.466], [0.204, 5.222, 5.235], [9.85, 6.064, 7.554], [2.085, 9.895, 12.77], [6.681, 1.794, 9.553], [3.371, 6.36, 11.266], [6.724, 6.075, 7.527], [6.877, 5.882, 9.09], [0.022, 4.21, 9.578], [3.604, 3.849, 10.226], [0.354, 4.05, 11.143], [9.876, 7.841, 5.588], [8.093, 5.905, 5.426], [5.443, 10.331, 12.609], [2.8, 4.302, 5.354], [1.184, 4.244, 7.428], [7.6, 7.047, 11.534], [3.549, 9.614, 10.855], [1.533, 6.259, 9.18], [2.347, 1.975, 9.221], [6.795, 9.564, 14.668], [4.689, 4.016, 9.04], [5.528, 5.23, 9.658], [3.598, 0.368, 7.639], [8.024, 10.09, 8.383], [1.854, 6.532, 10.754], [9.88, 3.069, 16.566], [4.524, 2.376, 5.95], [1.084, 0.961, 5.718], [5.212, 10.276, 5.634], [9.383, 9.387, 5.83], [9.156, 9.412, 11.289], [9.399, 3.726, 11.766], [3.76, 1.602, 11.54], [1.238, 4.073, 5.816], [2.177, 0.593, 8.428], [4.113, 4.438, 7.607], [3.856, 7.946, 13.582], [6.049, 7.687, 5.619], [0.92, 5.489, 11.622], [2.629, 0.649, 5.238], [8.392, 9.604, 9.866], [6.744, 9.465, 13.031], [6.734, 9.429, 7.62], [9.28, 9.691, 7.435], [1.032, 0.646, 7.306], [7.238, 2.739, 10.796], [1.447, 2.91, 11.485], [1.409, 7.988, 11.144], [10.432, 10.447, 5.137], [4.257, 4.004, 6.05], [8.117, 10.061, 12.409], [8.059, 4.822, 9.492], [1.758, 9.569, 11.089], [0.091, 10.071, 11.386], [0.467, 5.274, 8.448], [4.616, 0.222, 11.247], [1.322, 5.706, 16.2], [1.643, 10.026, 9.489], [6.55, 6.152, 5.933], [4.907, 9.561, 26.021], [7.373, 8.142, 24.679], [2.358, 9.685, 26.134], [5.242, 5.761, 14.892], [8.14, 5.245, 15.108], [-0.443, 0.926, 24.124], [1.688, 2.828, 20.736], [9.88, 9.712, 26.178], [9.209, 1.138, 25.825], [0.649, 2.537, 22.467], [-0.325, 8.099, 24.203], [9.768, 7.436, 17.007], [8.976, 4.475, 25.692], [0.453, 6.278, 22.516], [5.758, 0.888, 20.108], [8.511, 6.299, 23.098], [3.223, 2.763, 22.314], [-0.289, 4.401, 24.137], [2.469, 6.342, 26.062], [7.397, 4.29, 24.508], [4.466, 1.154, 21.881], [-0.027, 2.801, 25.971], [7.842, 6.168, 26.152], [6.129, 9.746, 24.452], [8.29, 1.006, 20.468], [2.82, 7.77, 20.029], [4.806, 4.826, 23.956], [1.588, 6.144, 20.816], [4.937, 1.086, 24.216], [4.407, 8.044, 21.758], [3.612, 8.024, 25.573], [1.302, 2.797, 24.446], [7.168, 9.744, 20.675], [2.125, 8.051, 24.159], [1.014, 9.748, 24.528], [7.876, 7.744, 21.065], [3.664, 0.838, 25.825], [9.726, 0.998, 22.027], [0.39, 7.977, 20.755], [9.034, 7.817, 25.73], [-0.218, 6.228, 26.034], [3.204, 6.364, 22.104], [2.202, 4.589, 24.218], [3.561, 9.584, 18.531], [5.19, 1.528, 26.833], [4.359, 4.516, 21.888], [1.315, 7.771, 14.284], [8.06, 2.748, 26.534], [6.338, 6.116, 24.635], [9.4, 4.636, 22.281], [7.448, 0.658, 25.104], [7.752, 4.769, 20.978], [3.732, 4.725, 25.727], [4.395, 0.868, 18.491], [5.712, 2.829, 21.934], [4.858, 8.018, 23.84], [0.562, 0.918, 15.303], [2.888, 2.802, 25.896], [3.242, 1.519, 20.054], [9.029, 6.288, 19.319], [5.494, 4.224, 19.773], [4.961, 6.554, 26.009], [2.142, 0.933, 24.304], [1.096, 6.252, 24.464], [7.23, 2.743, 20.587], [5.876, 10.025, 22.393], [5.42, 4.081, 26.513], [1.241, 6.206, 18.752], [1.539, 9.628, 20.582], [3.297, 9.824, 21.681], [9.531, 7.935, 22.252], [6.249, 2.595, 25.594], [5.71, 6.222, 21.682], [2.487, 1.134, 15.17], [9.648, 9.267, 17.614], [2.822, 9.752, 15.207], [6.995, 6.343, 20.128], [4.529, 6.726, 18.119], [9.862, 2.408, 14.799], [9.046, 7.779, 11.61], [0.645, 9.814, 22.439], [0.775, 3.483, 14.303], [6.422, 4.899, 17.268], [8.326, 9.261, 18.913], [6.797, 6.215, 15.85], [0.756, 9.414, 18.566], [5.77, -0.082, 17.144], [2.891, 1.351, 16.933], [5.815, 0.566, 10.18], [8.189, 1.021, 16.122], [8.555, 2.747, 22.179], [7.51, 5.447, 11.904], [8.471, 3.165, 18.893], [4.743, 4.367, 18.032], [3.022, 7.808, 18.08], [2.884, 4.501, 20.416], [-0.372, 5.719, 17.913], [6.45, 0.729, 15.639], [6.626, 7.879, 12.576], [0.555, 0.943, 20.451], [0.94, 5.828, 14.431], [5.238, 2.56, 17.69], [5.62, 8.468, 20.258], [0.832, 3.001, 18.754], [4.26, 6.163, 13.016], [8.565, 9.765, 22.261], [0.315, 4.486, 20.831], [9.82, 2.066, 18.248]]}, "run_times": ["melt and quench of 2 cells with the learned potential PET-MAD, 64 runs (180 atoms): 2,871 to 10,060 s each on 4 vCPUs (AMD EPYC, Intel Xeon).", "r²SCAN relaxation, 128 runs (180 atoms): 181 to 1,734 s each on 16 vCPUs (AMD EPYC, Intel Xeon).", "HSE06 single point, 4 runs (180 atoms): 1,315 to 2,470 s each on 16 vCPUs (Intel Xeon)."]}